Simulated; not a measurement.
{"formula": "Ba6Fe8S15", "space_group": "I4/m", "property": "electric field gradients and quadrupole couplings", "method": {"name": "r²SCAN", "program": "dft", "known_error": "In our tests on 74 crystals, none a known magnet or with a U, 83 quadrupole couplings lay typically 10% from the measured ones, but small ones can be far off, and in four salts with nearly degenerate d orbitals Fe's Mössbauer splittings were mostly 1.6 to 3 times too large."}, "notes": ["The gradients are for atoms at rest. Vzz is the tensor's principal value of largest size. A coupling is the size of eQVzz/h, for the isotope's tabulated quadrupole moment Q (Stone, IAEA, INDC(NDS)-0833, 2021). A site's number counts its element's sites in the structure's order.", "The gradients are those of the magnetic state, whose order, uneven filling of the orbitals or slight distortion can give a site a gradient or an asymmetry that the structure's symmetry forbids. Where it makes a site's atoms differ, the largest is given. An NQR line leaves out the hyperfine field of that order, which would split it.", "The remaining notes are on the crystal's structure and ground state.", "r²SCAN's large moments can open a gap in a chalcogenide or pnictide of Fe, Co or Ni that is really a metal, as FeSe is, though a real gap may also be over twice as wide.", "r²SCAN can choose the wrong magnetic order, or give one to a crystal that really has none."], "caution": "Some of these results are doubtful; see the notes after them.", "structure": {"cell": {"a": 11.55, "c": 10.15}, "sites": [["Ba", "4e", 0, 0, 0.3044], ["Ba", "8h", 0.1266, 0.2516, 0], ["Fe", "16i", 0.0636, 0.3452, 0.3703], ["S", "2a", 0, 0, 0], ["S", "4c", 0, 0.5, 0], ["S", "8h", 0.3065, 0.6105, 0], ["S", "16i", 0.078, 0.7233, 0.2304]], "relaxed_in": "r²SCAN", "starting_structure": "a measured one from the Crystallography Open Database"}, "values": {"sites": {"Ba1": {"Vzz_1e21_V_per_m2": -4.98, "asymmetry": 0.0, "isotope": "137Ba", "quadrupole_coupling_size_MHz": 28.4, "highest_NQR_line_MHz": 14.2}, "Ba2": {"Vzz_1e21_V_per_m2": -7.15, "asymmetry": 0.63, "isotope": "137Ba", "quadrupole_coupling_size_MHz": 40.8, "highest_NQR_line_MHz": 21.7}, "Fe": {"Vzz_1e21_V_per_m2": 4.29, "asymmetry": 0.79}, "S1": {"Vzz_1e21_V_per_m2": -0.75, "asymmetry": 0.0, "Vzz_axis": "along c (towards a neighbouring Ba)", "isotope": "33S", "quadrupole_coupling_size_MHz": 1.25, "highest_NQR_line_MHz": 0.626}, "S2": {"Vzz_1e21_V_per_m2": 5.03, "asymmetry": 0.07, "Vzz_axis": "at right angles to c", "isotope": "33S", "quadrupole_coupling_size_MHz": 8.45, "highest_NQR_line_MHz": 4.23}, "S3": {"Vzz_1e21_V_per_m2": -3.39, "asymmetry": 0.19, "Vzz_axis": "at right angles to c", "isotope": "33S", "quadrupole_coupling_size_MHz": 5.69, "highest_NQR_line_MHz": 2.86}, "S4": {"Vzz_1e21_V_per_m2": -3.27, "asymmetry": 0.97, "Vzz_axis": "at 77° to its shortest bond (to Fe)", "isotope": "33S", "quadrupole_coupling_size_MHz": 5.49, "highest_NQR_line_MHz": 3.15}}}, "ground_state": {"method": "r²SCAN", "program": "dft", "energy_above_hull_meV_per_atom": 14, "magnetic_order": "antiferromagnetic"}, "notes_on_the_results": {"notes": ["By Löwdin's projections, S2's p orbital along the axis of Vzz holds 1.60 electrons, and the two across it 1.68 each on average; S3's p orbital along the axis of Vzz holds 1.65 electrons, and the two across it 1.58 each on average; S4's p orbital along the axis of Vzz holds 1.68 electrons, and the two across it 1.61 each on average. These counts move charge from anions to cations, so they compare only between sites with like neighbours, and to about 0.03 electron. In our tests an imbalance of under 0.2 electron followed the gradient poorly.", "Where the asymmetry is near 1, Vzz's sign and axis say little."]}, "run_times": {"this_property": ["r²SCAN single point with electric field gradients (58 atoms, 36 k-points, spin-polarised): 1.8 min on 16 vCPUs (AMD EPYC).", "r²SCAN single point (58 atoms, 36 k-points, spin-polarised): 2.8 min on 16 vCPUs (AMD EPYC).", "Together these used 74 vCPU-minutes."]}}